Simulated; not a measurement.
{"material": "amorphous As₂₇Te₂₉S₂₇Se₁₇", "family": "infrared chalcogenide glasses", "design": {"base": "As", "second": "Se", "second_percent": 17, "third": "Te", "third_percent": 29, "fourth": "S", "fourth_percent": 27}, "nominal_atomic_percent": {"As": 27.0, "S": 27.0, "Se": 17.0, "Te": 29.0}, "method": "One cell of this glass, which learned potentials quenched from the melt and DFT then relaxed. One cell's values scatter about the glass's. The melts were cooled under a load, which was chosen to bring six trial glasses near their measured densities. So fast a quench leaves more disorder than a real glass has, and the composition may really crystallise or unmix. VASP then calculated the cells in r²SCAN+rVV10 at one k-point, without spin. A cell counts as relaxed if no force is over 0.15 eV/Å. A learned potential proposes how the ions follow a strain or a field, and directions in which it slides are pinned. That can leave one cell's modulus a fifth too high. The moduli are Voigt's averages, an upper bound. Neighbours are counted within 0.4 Å of the sum of their covalent radii but not across four-membered rings, and their means are over the atoms. The mean bond length averages each kind of bond's median. The formation energy is from the elements' crystals and molecules, whose runs had their own cutoff and k-meshes, with no correction. The electrons' responses are plain r²SCAN's. The spectrum is of independent electrons on a finer mesh, with the empty bands raised by HSE06's shift. Tauc's line is fitted where α is 100,000 to 400,000 per cm. The index is at 1550 nm, from that spectrum alone. The index leaves out the defects' absorption, below the Tauc gap or under 0.25 eV in r²SCAN. A nearly gapless cell's index can be a fifth from the others'.", "check_against_measurements": {"summary": "Against measurements on chalcogenide films and glasses, this method's mean error, and its root-mean-square error in a change, were: density 3% low and 4% (32 cases, and 1 with no value); Young's modulus 14% low and 20% (32 cases); index 7% high and 11% (18 cases); dielectric constant κ 4% high and 24% (8 cases, and 2 with no value); Tauc gap 22% low and 29% (27 cases). Over amorphous materials of all sorts, they were 1% high and 2% for 50 bond lengths, and 1% high and 13% for 53 coordination numbers. Between like materials the Tauc gap did no better than predicting no change. There were too few cases to judge dielectric constant κ. No formation energy or thermal conductivity was compared.", "properties": {"density": {"bar": "met", "least_change_taken_as_resolved": "10%"}, "Young's modulus": {"bar": "missed, with an error in a change of 20%, against a bar of 13% and 44% for predicting no change", "least_change_taken_as_resolved": "22%"}, "refractive index": {"bar": "missed, with an error in a change of 11%, against a bar of 3.5% and 22% for predicting no change", "least_change_taken_as_resolved": "13%"}, "mean bond length": {"bar": "missed, with an error in a change of 2.7% among films, against a bar of 2% and 22% for predicting no change", "least_change_taken_as_resolved": "4%"}, "mean coordination number": {"bar": "missed, with an error in a change of 13% (15% among films), against a bar of 10% and 69% for predicting no change", "least_change_taken_as_resolved": "17%"}}, "failed": {"Tauc gap, between like materials": "an error in a change of 29%, against a bar of 9% and 24% for predicting no change"}}, "atoms_in_the_cell": {"As": 26, "S": 26, "Se": 17, "Te": 28}, "density_g_per_cm3": 4.46, "youngs_modulus_gpa": 15.128, "mean_coordination": 2.33, "mean_bond_length_angstrom": 2.468, "formation_energy_ev_per_atom": 0.02, "static_dielectric_constant": 18.037, "refractive_index": 3.232, "tauc_gap_ev": 1.147, "bulk_modulus_gpa": 13.401, "shear_modulus_gpa": 5.766, "electronic_dielectric_constant": 10.149, "hse06_gap_between_levels_at_gamma_ev": 1.318, "failures": [], "structure_from_the_learned_potential": {"cubic_cell_side_angstrom": 14.095, "positions_angstrom": {"As": [[3.601, 7.351, 5.959], [8.333, 12.508, 3.351], [1.339, 8.042, 10.951], [5.223, 12.552, 10.246], [6.241, 9.641, 4.15], [3.567, 14.084, 1.756], [0.631, 0.37, 0.679], [0.469, 3.495, 2.852], [12.011, 5.052, 1.796], [7.564, 1.781, 3.642], [10.887, 7.133, 8.695], [1.599, 8.083, 0.728], [13.238, 13.458, 12.098], [11.856, 6.061, 5.293], [4.342, 1.55, 4.729], [2.46, 4.214, 5.622], [1.703, 2.385, 12.388], [13.695, 11.325, 3.233], [5.907, 2.406, 0.745], [11.864, 4.883, 11.391], [11.166, 12.699, 9.42], [3.276, 13.494, 11.473], [12.052, 8.592, 11.982], [9.938, 10.332, 7.546], [13.677, 8.986, 5.405], [1.512, 1.131, 9.096]], "S": [[12.391, 2.953, 2.615], [1.931, 4.654, 12.154], [6.923, 10.952, 5.86], [13.981, 5.742, 2.685], [11.503, 8.24, 5.817], [1.772, 6.309, 5.131], [1.684, 13.064, 9.905], [11.207, 12.502, 11.737], [6.79, 3.584, 2.48], [0.514, 3.199, 5.119], [11.682, 12.035, 2.442], [0.14, 0.337, 2.924], [5.785, 3.936, 13.227], [0.177, 2.172, 10.745], [9.048, 8.436, 8.513], [4.991, 6.372, 4.461], [14.023, 9.69, 11.632], [13.439, 9.06, 3.143], [5.066, 13.872, 3.429], [10.161, 6.147, 10.634], [6.769, 11.022, 2.455], [3.646, 2.213, 1.346], [3.119, 8.32, 2.271], [9.466, 2.693, 4.427], [2.028, 13.87, 3.537], [6.364, 2.04, 5.602]], "Se": [[6.772, 13.844, 11.59], [12.55, 0.861, 13.888], [8.851, 11.886, 9.136], [12.869, 6.516, 12.934], [9.713, 13.643, 6.645], [11.879, 9.775, 0.016], [0.962, 8.01, 8.564], [8.763, 2.156, 12.166], [3.245, 9.511, 10.946], [6.627, 9.39, 11.731], [10.46, 6.036, 3.324], [13.26, 11.347, 5.63], [12.032, 10.496, 8.738], [3.726, 1.754, 11.198], [13.805, 0.396, 7.647], [10.159, 10.888, 3.6], [8.162, 8.136, 3.834]], "Te": [[4.829, 6.703, 9.376], [4.927, 6.303, 13.374], [10.212, 3.88, 13.323], [3.406, 10.513, 7.697], [7.032, 6.86, 11.121], [2.157, 4.252, 8.259], [5.938, 9.441, 7.593], [8.645, 1.696, 8.322], [9.377, 9.71, 0.418], [2.872, 9.746, 5.025], [10.128, 5.14, 7.099], [12.452, 2.6, 7.505], [3.37, 0.083, 6.714], [0.577, 11.979, 13.878], [3.596, 9.268, 13.59], [5.764, 14.077, 8.153], [2.352, 5.424, 0.342], [6.657, 7.206, 1.656], [6.337, 12.688, 13.86], [13.917, 5.671, 8.421], [5.753, 4.594, 7.802], [7.321, 3.412, 10.268], [7.128, 6.185, 5.674], [8.781, 13.451, 0.882], [8.934, 6.91, 0.101], [10.668, 0.572, 4.522], [10.958, 2.068, 9.77], [8.923, 10.407, 11.743]]}}, "structure_relaxed_by_dft": {"cubic_cell_side_angstrom": 14.204, "positions_angstrom": {"As": [[3.687, 7.431, 6.05], [8.387, 12.573, 3.144], [1.37, 8.076, 11.069], [5.386, 12.704, 10.149], [6.304, 9.781, 4.05], [3.692, 14.035, 1.77], [0.597, 0.375, 0.761], [0.61, 3.556, 3.096], [12.238, 5.071, 1.895], [7.648, 1.888, 3.518], [11.033, 7.131, 8.845], [1.534, 7.906, 0.763], [13.25, 13.532, 12.231], [11.944, 6.158, 5.382], [4.441, 1.546, 4.63], [2.574, 4.216, 5.868], [1.711, 2.238, 12.412], [13.78, 11.469, 3.261], [5.956, 2.397, 0.689], [11.971, 4.85, 11.523], [11.147, 12.853, 9.515], [3.328, 13.515, 11.342], [12.159, 8.602, 12.132], [10.036, 10.325, 7.662], [13.672, 9.07, 5.434], [1.294, 1.023, 9.174]], "S": [[12.686, 2.949, 2.688], [1.685, 4.513, 12.265], [7.039, 11.107, 5.701], [14.157, 5.796, 2.837], [11.503, 8.341, 5.878], [1.874, 6.304, 5.316], [1.612, 13.068, 9.914], [11.171, 12.685, 11.872], [6.749, 3.676, 2.394], [0.564, 3.285, 5.357], [11.798, 12.272, 2.461], [0.253, 0.356, 3.062], [5.558, 3.83, 13.231], [0.05, 2.005, 10.889], [9.205, 8.458, 8.744], [5.109, 6.424, 4.576], [14.158, 9.686, 11.837], [13.433, 9.224, 3.168], [5.193, 13.9, 3.462], [10.275, 6.126, 10.755], [6.852, 11.085, 2.261], [3.72, 2.048, 1.276], [3.012, 7.909, 2.34], [9.549, 2.776, 4.359], [2.126, 13.892, 3.57], [6.469, 2.08, 5.483]], "Se": [[6.652, 14.177, 11.646], [12.652, 0.887, 14.026], [8.85, 11.937, 9.145], [12.986, 6.541, 13.069], [9.665, 13.881, 6.725], [11.967, 9.85, 0.001], [0.976, 8.106, 8.684], [8.794, 2.283, 12.349], [3.233, 9.608, 11.186], [6.654, 9.523, 11.798], [10.611, 6.045, 3.376], [13.347, 11.446, 5.676], [12.109, 10.673, 8.867], [3.629, 1.69, 11.014], [13.659, 0.281, 7.782], [10.263, 11.005, 3.464], [8.222, 8.227, 3.75]], "Te": [[5.082, 7.001, 9.367], [4.861, 6.246, 13.444], [10.296, 3.979, 13.487], [3.635, 10.707, 7.628], [7.091, 6.96, 11.366], [2.237, 4.263, 8.495], [6.127, 9.531, 7.457], [8.683, 1.776, 8.465], [9.422, 9.929, 0.31], [2.904, 9.78, 5.087], [10.248, 5.178, 7.184], [12.497, 2.612, 7.657], [3.446, 0.483, 6.825], [0.531, 12.111, 14.019], [3.559, 9.138, 13.805], [5.93, 14.179, 8.021], [2.319, 5.285, 0.292], [6.816, 7.214, 1.725], [6.305, 12.96, 13.886], [14.138, 5.742, 8.579], [5.913, 4.759, 7.906], [7.439, 3.584, 10.421], [7.221, 6.248, 5.8], [8.907, 13.467, 0.652], [9.0, 7.11, 0.049], [10.657, 0.635, 4.578], [11.01, 2.168, 9.93], [8.933, 10.589, 11.755]]}}, "run_times": ["melt and quench on a learned NEP in LAMMPS, and an anneal on PET-MAD-S 1.6, 6 runs (97 to 103 atoms): 981 to 1,381 s each on 4 vCPUs (AMD EPYC).", "r²SCAN+rVV10 relaxation in VASP, 6 runs (97 to 103 atoms): 823 to 4,150 s each on 16 vCPUs (AMD EPYC, Intel Xeon).", "r²SCAN response to a field in VASP, 3 runs (97 to 103 atoms): 1,372 to 3,245 s each on 16 vCPUs (AMD EPYC, Intel Xeon).", "r²SCAN+rVV10 force constants in VASP, 3 runs (97 to 103 atoms): 510 to 738 s each on 16 vCPUs (AMD EPYC, Intel Xeon).", "r²SCAN+rVV10 elastic constants in VASP, 5 runs (97 to 103 atoms): 856 to 1,367 s each on 16 vCPUs (AMD EPYC, Intel Xeon).", "HSE06 levels in VASP, 4 runs (97 to 103 atoms): 167 to 310 s each on 16 vCPUs (AMD EPYC, Intel Xeon).", "r²SCAN optical spectrum in VASP, 4 runs (97 to 103 atoms): 589 to 1,054 s each on 16 vCPUs (AMD EPYC, Intel Xeon).", "r²SCAN response to a field in VASP, with no result: 111 s on 16 vCPUs (AMD EPYC).", "r²SCAN+rVV10 elastic constants in VASP, with no result: 553 s on 16 vCPUs (Intel Xeon)."]}